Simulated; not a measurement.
{"formula": "Cs3Bi3SnS8", "space_group": "R-3m", "property": "orbital make-up of the electronic states", "method": {"name": "r²SCAN+rVV10, with Löwdin's projections of the states", "program": "our DFT code", "known_error": "In our tests on 61 crystals, our DFT code and VASP agreed within 0.05 eV on a centre and 1 point on a share nine times in ten, but another choice of orbitals often changes a share by 10 to 60% of itself, and typically moves a centre by 0.1 eV, or by 0.3 for an early metal's d and 0.7 for a metal's p."}, "notes": ["Our DFT code projects the states on free atoms' orbitals, made orthogonal by Löwdin's method, and our own script averages over energy, so counts and shares are approximate.", "A shell's centre is the mean energy of the middle 80% of its filled states, over all its element's atoms, and its marks are the means around their 10% and 90% points. Its count includes its share of the bonds, so a formally empty shell has one too.", "Energies are from the valence-band top, and states are counted down to −17 eV. A shell may have gaps between its marks, so its centre is a mean and needn't be a level. Weight in a distant band can pull a mark far out, and the centre too.", "The shares of the highest filled and the lowest empty state are means over any states that are degenerate with them. Those within 0.3 eV can differ, since a flatter band nearby can outweigh that state.", "The rest of the states lies in shells that aren't named, such as most elements' outer s, or in no orbital, as between the atoms. Most metals' empty p shells aren't projected on, so their neighbours' counts and shares take in part of that weight.", "The empty d shell of Cs isn't projected on, so the other atoms' shares take in part of that weight.", "These states are calculated without spin–orbit coupling, which would split Bi 6p, Cs 5p and Sn 5p."], "caution": "The crystal's structure or ground state is in some doubt; see the notes after the results.", "structure": {"cell": {"a": 8.079, "c": 24.745}, "sites": [["Cs", "9d", 0.5, 0, 0.5], ["Bi", "9e", 0.5, 0, 0], ["Sn", "3a", 0, 0, 0], ["S", "6c", 0, 0, 0.2694], ["S", "18h", 0.1534, 0.8466, 0.0597]], "relaxed_in": "r²SCAN+rVV10", "starting_structure": "a calculated one from the Alexandria database"}, "values": {"filled_shells": {"Cs 5p": {"electrons_per_atom": 6.0, "centre_eV": -8.25, "lower_mark_eV": -8.8, "upper_mark_eV": -7.9}, "Bi 6s": {"electrons_per_atom": 2.0, "centre_eV": -9.54, "lower_mark_eV": -13.2, "upper_mark_eV": -2.1}, "Bi 6p": {"electrons_per_atom": 2.1, "centre_eV": null, "lower_mark_eV": null, "upper_mark_eV": -2.0}, "Sn 5s": {"electrons_per_atom": 1.2, "centre_eV": -7.63, "lower_mark_eV": -13.3, "upper_mark_eV": -6.1}, "Sn 5p": {"electrons_per_atom": 2.0, "centre_eV": null, "lower_mark_eV": null, "upper_mark_eV": -2.4}, "S 3p": {"electrons_per_atom": 4.8, "centre_eV": -1.87, "lower_mark_eV": -4.5, "upper_mark_eV": -0.5}}, "shares_within_0.3_eV_of_the_valence_band_top_percent": {"S 3p": 84, "Bi 6s": 13, "the rest": 3}, "shares_within_0.3_eV_of_the_conduction_band_bottom_percent": {"S 3p": 44, "Sn 5s": 28, "the rest": 27}, "shares_of_the_highest_filled_state_percent": {"S 3p": 85, "Bi 6s": 13, "the rest": 2}, "shares_of_the_lowest_empty_state_percent": {"S 3p": 41, "Sn 5s": 27, "the rest": 31}}, "ground_state": {"method": "r²SCAN+rVV10", "program": "our DFT code", "energy_above_hull_meV_per_atom": 34, "magnetic_order": "none"}, "notes_on_the_results": {"notes": ["Part of Bi 6p lies far down, among the s bands, which pull its lower mark down to −11.8 eV, and can pull its centre too, which comes out at −3.96 eV, so neither is given as a value.", "Part of Sn 5p lies far down, among the s bands, which pull its lower mark down to −12.6 eV, and can pull its centre too, which comes out at −5.84 eV, so neither is given as a value.", "The highest energy at which Cs 5p holds most of the states is −7.88 eV, and the next band begins 1.55 eV above that.", "The remaining notes are on the crystal's structure and ground state.", "Spin–orbit coupling narrows the gap in r²SCAN+rVV10 little, if at all. In our tests on such compounds of Pb, Bi or Po, that gap was typically 20 to 30% narrower than HSE06's, which may itself be too wide."]}, "run_times": {"this_property": ["Our DFT code, r²SCAN+rVV10 single point with density of states (15 atoms, 4×4×4 k-mesh, 9×9×9 k-mesh for the density of states): 42 s on 16 vCPUs (Intel Xeon)."]}}